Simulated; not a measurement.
{"formula": "NaLa2IrO6", "space_group": "P2_1/c", "property": "orbital make-up of the electronic states", "method": {"name": "r²SCAN, with Löwdin's projections of the states", "program": "our DFT code", "known_error": "In our tests on 61 crystals, our DFT code and VASP agreed within 0.05 eV on a centre and 1 point on a share nine times in ten, but another choice of orbitals often changes a share by 10 to 60% of itself, and typically moves a centre by 0.1 eV, or by 0.3 for an early metal's d and 0.7 for a metal's p."}, "notes": ["Our DFT code projects the states on free atoms' orbitals, made orthogonal by Löwdin's method, and our own script averages over energy, so counts and shares are approximate.", "A shell's centre is the mean energy of the middle 80% of its filled states, over all its element's atoms, and its marks are the means around their 10% and 90% points. Its count includes its share of the bonds, so a formally empty shell has one too.", "What a shell has below the lowest energy that is counted, as in the 2s bands of N, O and F, is left out, so its count can be short.", "Energies are from the valence-band top, and states are counted down to −12 eV. A shell may have gaps between its marks, so its centre is a mean and needn't be a level. Weight in a distant band can pull a mark far out, and the centre too.", "The shares of the highest filled and the lowest empty state are means over any states that are degenerate with them. Those within 0.3 eV can differ, since a flatter band nearby can outweigh that state.", "The rest of the states lies in shells that aren't named, such as most elements' outer s, or in no orbital, as between the atoms. Most metals' empty p shells aren't projected on, so their neighbours' counts and shares take in part of that weight.", "The d shell of La is wide enough to take in part of the neighbours' states, so its weight in the filled states can be too high.", "The f shell of La is empty in the free atom, so its count is mixed in from other states, and its weight in the filled states depends much on the projection.", "These states are calculated without spin–orbit coupling, which would split Ir 5d.", "The remaining notes are on the crystal's structure and ground state.", "The magnetic orders were compared without spin–orbit coupling, which is strong on Ir, and can change which is lowest.", "r²SCAN can choose the wrong magnetic order, or give one to a crystal that really has none."], "caution": "The crystal's structure or ground state is in some doubt; see the notes after the results.", "structure": {"cell": {"a": 5.586, "b": 5.924, "c": 9.691, "beta": 123.44}, "sites": [["Na", "2a", 0, 0, 0], ["La", "4e", 0.2293, 0.0663, 0.744], ["Ir", "2d", 0.5, 0, 0.5], ["O", "4e", 0.1552, 0.1763, 0.449], ["O", "4e", 0.2806, 0.7247, 0.4441], ["O", "4e", 0.3666, 0.0398, 0.2635]], "relaxed_in": "r²SCAN", "starting_structure": "a measured one from the Crystallography Open Database"}, "values": {"filled_shells": {"La 5d": {"electrons_per_atom": 1.1, "centre_eV": -3.75, "lower_mark_eV": -6.0, "upper_mark_eV": -1.6}, "La 4f": {"electrons_per_atom": 0.2, "centre_eV": -2.74, "lower_mark_eV": -5.1, "upper_mark_eV": -1.0}, "Ir 5d": {"electrons_per_atom": 6.3, "centre_eV": -4.47, "lower_mark_eV": -6.5, "upper_mark_eV": -0.3}, "O 2p": {"electrons_per_atom": 4.8, "centre_eV": -3.32, "lower_mark_eV": -5.9, "upper_mark_eV": -1.6}}, "shares_within_0.3_eV_of_the_valence_band_top_percent": {"Ir 5d": 50, "O 2p": 41, "La 5d": 4, "La 4f": 2, "the rest": 3}, "shares_within_0.3_eV_of_the_conduction_band_bottom_percent": {"Ir 5d": 54, "O 2p": 37, "La 5d": 4, "La 4f": 2, "the rest": 3}, "shares_of_the_highest_filled_state_percent": {"Ir 5d": 50, "O 2p": 41, "La 5d": 5, "La 4f": 2, "the rest": 2}, "shares_of_the_lowest_empty_state_percent": {"Ir 5d": 55, "O 2p": 35, "La 5d": 5, "La 4f": 2, "the rest": 2}}, "ground_state": {"method": "r²SCAN", "program": "our DFT code", "energy_above_hull_meV_per_atom": 0, "magnetic_order": "antiferromagnetic"}, "notes_on_the_results": {"notes": ["The remaining notes are on the crystal's structure and ground state.", "Without a U, the gap in r²SCAN of a compound with moments on an open d shell can be several times too narrow.", "By the formula's charges, its Ir has four 5d electrons, and in an octahedron spin–orbit coupling usually leaves such an ion with no moment (J = 0). So the real crystal may well have no moments on Ir, and no order of them. In our tests K₂OsBr₆ and Ba₂YIrO₆ kept their moments even with the coupling, though both are really non-magnetic (Warzanowski et al., doi:10.1103/PhysRevB.108.125120, 2023; and Hammerath et al., arXiv:1707.06027, 2017)."]}, "run_times": {"this_property": ["Our DFT code, r²SCAN single point with density of states (40 atoms, 72 k-points, 350-point k-mesh for the density of states, spin-polarised): 5.9 min on 16 vCPUs (AMD EPYC)."]}}